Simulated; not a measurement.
{"formula": "SrMgZnSn2", "space_group": "P4/nmm", "property": "relaxed structure and formation energy", "method": {"name": "r²SCAN", "program": "dft", "known_error": "On alloys and other crystals with few anions or none in our tests, it missed measured formation enthalpies by 0.05 eV per atom and volumes by 1.5% on average. Its competing phases and elements may have used any of our builds. Put on one zero, their energies agreed within 0.13 meV per atom in nine of ten, but about one magnetic run in fifty ended in another state."}, "notes": ["A learned potential took the relaxation's first steps, and DFT finished it. No distortion of lower symmetry was looked for, except any that an order of spins or orbitals brings, so the crystal may be unstable against one.", "The values with spin–orbit coupling rest on a further run, with no atom moved. All the others leave it out.", "The hull is built from a list of measured and predicted phases of these elements, in the same method. Most of those were relaxed by a learned potential and then loosely by DFT, which in a few left the potential's cell as it was.", "The states at the Fermi level are averaged over about 0.1 eV.", "A label such as Sn1 counts that element's sites, in the structure's order.", "Our list of phases has no other structure of this formula, so none was compared.", "r²SCAN puts grey tin, the reference for Sn, about 0.1 eV per atom too far below white tin, the metal (against the real difference in Mehl et al., arXiv:2010.07168). So a metal's formation energy can be about 0.1 eV too high for each Sn atom, as our fit to measured intermetallics also finds, with a wide scatter. That changes its energy above the hull only where elemental Sn is a competing phase."], "structure": {"origin_choice": 2, "cell": {"a": 4.703, "c": 11.764}, "sites": [["Sr", "2c", 0.25, 0.25, 0.2615], ["Mg", "2a", 0.75, 0.25, 0], ["Zn", "2c", 0.25, 0.25, 0.6316], ["Sn", "2b", 0.75, 0.25, 0.5], ["Sn", "2c", 0.25, 0.25, 0.8542]], "relaxed_in": "r²SCAN", "before_relaxation": {"source": "a calculated one from the Open Quantum Materials Database", "space_group": "P4/nmm", "origin_choice": 2, "cell": {"a": 4.729, "c": 11.881}, "sites": [["Sr", "2c", 0.25, 0.25, 0.2591], ["Mg", "2a", 0.75, 0.25, 0], ["Zn", "2c", 0.25, 0.25, 0.6324], ["Sn", "2b", 0.75, 0.25, 0.5], ["Sn", "2c", 0.25, 0.25, 0.8546]]}}, "values": {"formation_energy_eV_per_atom": -0.478, "energy_above_hull_meV_per_atom": 0, "cohesive_energy_eV_per_atom": 2.78, "band_gap_eV": 0.0, "states_at_fermi_level_per_eV_per_atom": 0.24, "unenhanced_sommerfeld_coefficient_mJ_per_K2_per_mol_of_atoms": 0.56, "density_g_per_cm3": 5.29, "volume_Å3_per_atom": 26.02, "magnetic_order": "none", "formation_energy_with_spin_orbit_eV_per_atom": -0.479, "band_gap_with_spin_orbit_eV": 0.0, "states_at_fermi_level_with_spin_orbit_per_eV_per_atom": 0.25, "dimensions_of_bonding": 3, "is_polar": false, "nearest_neighbours_Å": {"Zn–Sn": 2.62, "Mg–Sn": 2.91, "Sr–Zn": 3.56}, "neighbours": {"Sr": "4 Zn at 3.56 Å, 8 Sn (4 at 3.59 and 4 at 3.66 Å) and 4 Mg at 3.87 Å", "Mg": "4 Sn at 2.91 Å, 4 Mg at 3.33 Å and 4 Sr at 3.87 Å", "Zn": "5 Sn (1 at 2.62 and 4 at 2.82 Å) and 4 Sr at 3.56 Å", "Sn1": "4 Zn at 2.82 Å, 4 Sn at 3.33 Å and 4 Sr at 3.66 Å [distorted cuboctahedron]", "Sn2": "1 Zn at 2.62 Å, 4 Mg at 2.91 Å and 4 Sr at 3.59 Å"}, "lowest_mixture_of_other_formulas": [{"formula": "SrSn2", "space_group": "P6_3mc", "share_of_atoms": 0.328, "formation_energy_eV_per_atom": -0.604, "structure_is_by_analogy": true}, {"formula": "Mg2Sn", "space_group": "Fm-3m", "share_of_atoms": 0.3, "formation_energy_eV_per_atom": -0.26, "structure_is_from": "the Materials Project"}, {"formula": "SrZnSn", "space_group": "P6_3/mmc", "share_of_atoms": 0.244, "formation_energy_eV_per_atom": -0.62, "structure_is_from": "the Materials Project"}, {"formula": "Sr4Zn51", "space_group": "R-3", "share_of_atoms": 0.128, "formation_energy_eV_per_atom": -0.219, "structure_is_from": "the Materials Project"}], "energy_above_that_mixture_meV_per_atom": -23}, "notes_on_the_results": {"notes": ["The formation energy is relative to fcc Sr (ferromagnetic in r²SCAN, unlike the real metal; the moments lower that metal by about 8 meV per Sr atom), hcp Mg, hcp Zn and grey Sn.", "The relaxed crystal is itself among the listed phases, one from OQMD.", "No moments survive from a start with parallel spins.", "Its electrons could fill whole bands, but these overlap the next by at least 0.71 eV."]}, "run_times": {"relaxation_and_ground_state": ["The learned potential PET-MAD, first guess at the structure, which DFT may not use (10 atoms): 10 s on 4 vCPUs (AMD EPYC).", "r²SCAN single point, 4 runs (10 atoms): from 11 s (128 k-points, light settings) to 16 s (128 k-points, spin-polarised, light settings) on 4 vCPUs (AMD EPYC), summing to 55 s.", "r²SCAN relaxation, 2 runs (10 atoms): 8 s (144 k-points, 5 steps) and 8 s (384 k-points, 4 steps) on 16 vCPUs (AMD EPYC).", "r²SCAN single point with band energies, 2 runs (10 atoms, 196 k-points): 11 s (bands at 101 k-points) and 13 s (bands at 288 k-points) on 16 vCPUs (AMD EPYC).", "r²SCAN single point with band energies, 2 runs (10 atoms, 196 k-points): 14 s (bands at 14 k-points) and 24 s (bands at 39 k-points) on 4 vCPUs (AMD EPYC).", "r²SCAN single point with density of states (10 atoms, 72 k-points, 576-point k-mesh for the density of states): 23 s on 4 vCPUs (AMD EPYC).", "r²SCAN+SOC single point with density of states (10 atoms, 72 k-points, 576-point k-mesh for the density of states): 25 s on 16 vCPUs (AMD EPYC).", "Together these used 26 vCPU-minutes."]}}